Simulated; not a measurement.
{"step": "SiCl2F2* → SiClF2* + Cl*", "face": "PtSi(011)", "about": "Part of a network of reactions for the thermal atomic layer deposition of PtSi on itself. The slab was cut from the crystal at rev-vdW-DF2's lattice (a = 5.657, b = 3.626, c = 5.967 Å), and is 8.2 Å thick, with its lowest 50% of atoms held and Si outermost. In rev-vdW-DF2 it had the lowest surface energy of 37 endings of 9 low-index faces that aren't polar, each in its smallest cell, at chemical potentials midway between those of the film's equilibria with its two neighbouring solids. In rev-vdW-DF2's tests of this slab with Cl, CO and an adatom, a finer k-mesh than the energies' moved an energy of adsorption by up to 0.02 eV (1.4%), and more held layers by 0.11 eV (9.7%), where the percentages are of those energies' mean size.", "method": "Plane-wave PAW DFT in our DFT code. rev-vdW-DF2 made the structures and vibrations, from starts that learned potentials proposed, and r²SCAN+rVV10, optB88-vdW and RPBE are single points on those structures. optB88-vdW is close kin to rev-vdW-DF2, so their agreement shows little, and RPBE has no dispersion, so it binds large fragments too weakly. A star marks what is adsorbed. Each fragment is alone in its cell on a clean face, where a film that grows is crowded and rough. Energies are electronic, with no zero-point energy unless they say so. The slab is Pt48Si48, with its lowest 48 atoms held, in a cell of 1.58 nm² by 27.5 Å, with a dipole correction. Its k-mesh is 2×2 shifted for structures and 2×2 shifted for energies, which are extrapolated from a Gaussian smearing of 0.2 eV. Each energy had a search for lower electronic states. rev-vdW-DF2's also tested for a magnet, and the other methods have spin only where it found one. Wavenumbers are with the slab held still, so by the reduced mass the stretch of a bond to one of its atoms is too low, by up to about half where that atom is much the lighter. Reactants and products are each at their lowest found, and apart, from runs that aren't among those timed here. For a metal complex that any cycle doses, a whole silane, H2, O2, O3 and N2O, that is only among the forms in which it lands from the gas. Free molecules and solids were relaxed in rev-vdW-DF2 too, in cells and meshes of their own, and each method has one cutoff for them and the slab. Atoms count as bonded within 1.22 times the sum of their covalent radii plus 0.1 Å, and hollows of different stacking aren't told apart.", "search": "The learned potential PET-MAD began 18 scans and 40 guesses with the bonds half made, and refined the lowest, which it also tried at 24 other places. Another learned potential climbed from 32 copies of the lowest tops. DFT tried 4 of the lowest paths, and a lower one may exist. Moves between sites and conformers are taken to be faster than the step. One calculator jumped between all these structures, which is the likely cause of any warning on its trajectory's energy.", "known_errors": ["Against 15 barriers of small molecules on Ru, Rh, Ir and NiAl, derived from measurements (three are those of functionals that match molecular beams, one of them RPBE), the mean absolute error was 0.41 eV (46% of the mean size) in rev-vdW-DF2, 0.50 (55%) in r²SCAN+rVV10, 0.35 (39%) in optB88-vdW and 0.16 (18%) in RPBE. On average rev-vdW-DF2 put the 7 from the gas 0.56 eV (77%) too low, the 5 splittings on the surface 0.29 eV (31%) too low and the 3 recombinations 0.28 eV (22%) too high. In rev-vdW-DF2, 29 differences between them of over 0.2 eV (0.87 on average) were 58% off, and 86% had the right sign. So rev-vdW-DF2 missed our pass mark (0.2 eV and 25%, with differences under 50% off and 85% right in sign). RPBE met it. Trends between faces are barely tested. No measured case had a halogen, a precursor or a large ligand, or was on Mo or a silicide.", "A random 162 steps were searched again on PET-MAD alone, about three times as hard and from another seed. In rev-vdW-DF2 its top was over 0.1 eV lower (about 14% of a typical barrier) in 24, and that much higher in 11. Only 10 of the lower ones were converged saddles that lead to the products, and those were at most 0.5 eV lower.", "As a test of the program alone, VASP made r²SCAN+rVV10 single points on the same structures for 1099 steps of smaller fragments without spin. Its barriers differed from our DFT code's by a mean 0.004 eV (0.6% of their mean size), and by at most 0.03."], "outcome": "The top is a saddle that was converged on DFT's forces, with a negative curvature along its mode. DFT relaxations from its two sides gave the structures before and after it. Those could stop at 0.05 eV/Å, so either may be a shelf and no true minimum.", "top_above_the_reactants_eV": {"rev-vdW-DF2": 0.48, "r²SCAN+rVV10": 0.48, "optB88-vdW": 0.49, "RPBE": 0.69, "range": "0.21 eV, 39% of their mean size (0.01 eV without RPBE)"}, "top_above_the_free_molecule_eV": {"rev-vdW-DF2": 0.15, "r²SCAN+rVV10": 0.11, "optB88-vdW": 0.06, "RPBE": 0.89, "range": "0.83 eV, 274% of their mean size (0.09 eV without RPBE)", "signs": "agree"}, "reaction_energy_eV": {"rev-vdW-DF2": -1.33, "r²SCAN+rVV10": -1.55, "optB88-vdW": -1.29, "RPBE": -1.29, "range": "0.26 eV, 19% of their mean size (0.26 eV without RPBE)", "signs": "agree"}, "rates": {"about": "By transition-state theory, at kT/h over the highest in free energy of the top and the two sides, with no tunnelling, diffusion or count of equivalent paths. Where two fragments meet, a constant is per site, and is to be multiplied by both coverages. The adsorbate's atoms vibrate harmonically on a rigid slab, with imaginary modes and those under 50 cm⁻¹ raised to that, which understates the entropy of what is loosely bound.", "°C": [200, 300, 400], "forward": {"rev-vdW-DF2_zero_point_change_to_the_top_eV": -0.03, "rev-vdW-DF2_prefactor_over_the_top_at_300_°C_per_s": "1.0e+12", "log10_rate_constant_per_s": {"rev-vdW-DF2": [7.2, 8.1, 8.7], "r²SCAN+rVV10": [7.1, 8.0, 8.6], "optB88-vdW": [7.0, 7.9, 8.5], "RPBE": [4.9, 6.2, 7.1], "range": [2.3, 1.9, 1.6], "range_without_RPBE": [0.2, 0.2, 0.2]}}, "backward": {"rev-vdW-DF2_zero_point_change_to_the_top_eV": -0.01, "rev-vdW-DF2_prefactor_over_the_top_at_300_°C_per_s": "2.6e+12", "log10_rate_constant_per_s": {"rev-vdW-DF2": [-6.7, -3.3, -1.0], "r²SCAN+rVV10": [-9.1, -5.4, -2.7], "optB88-vdW": [-6.4, -3.1, -0.8], "RPBE": [-8.6, -4.9, -2.3], "range": [2.7, 2.3, 1.9], "range_without_RPBE": [2.7, 2.3, 1.9]}}, "from_the_gas": {"about": "Of an ideal gas that is trapped at every collision, and then either leaves or takes this step, on 15 sites a nm².", "collisions_per_site_and_s_at_10_Pa": [6900.0, 6300.0, 5800.0], "log10_chance_per_collision": {"rev-vdW-DF2": [-6.0, -5.5, -5.1], "r²SCAN+rVV10": [-5.5, -5.1, -4.8], "optB88-vdW": [-5.0, -4.7, -4.5], "RPBE": [-13.9, -12.0, -10.7], "range": [8.9, 7.3, 6.2], "range_without_RPBE": [1.0, 0.8, 0.6]}}}, "in_rev-vdW-DF2": {"apart": {"SiCl2F2*": "no bond to the slab", "Cl*": "Cl to 1 Si", "SiClF2*": "Si to 1 Si"}, "along_the_path": {"before": {"eV_against_the_top_on_the_structures_mesh": -0.42, "parting_Si2–Cl5_Å": 2.02, "bonded": "no bond to the slab"}, "top": {"eV_against_the_top_on_the_structures_mesh": 0.0, "parting_Si2–Cl5_Å": 2.15, "bonded": "Si to 1 Si"}, "after": {"eV_against_the_top_on_the_structures_mesh": -1.77, "parting_Si2–Cl5_Å": 4.1, "bonded": "Si to 1 Si; Cl to 1 Si"}}, "at_the_top": {"bonds_to_the_slab_Å": {"Si2–Si(s)": [2.61]}, "own_bonds_Å": {"F1–Si2": 1.62, "Si2–F3": 1.61, "Si2–Cl4": 2.1, "Si2–Cl5": 2.15}, "bader_charge_e": -0.28, "bader_charges_e": {"F1": -0.85, "Si2": 2.82, "F3": -0.84, "Cl4": -0.72, "Cl5": -0.69}, "work_function_eV": {"clean": 5.07, "with_it": 5.76}, "largest_move_of_a_slab_atom_Å": 0.08, "wavenumbers_cm-1": "42i 17 28 37 72 83 153 166 226 299 314 404 506 801 826", "structure_Å": "F1 0.00 0.00 2.42; Si2 -0.29 -1.58 2.59; F3 -0.72 -1.54 4.14; Cl4 1.33 -2.89 2.82; Cl5 -2.19 -2.37 1.98; Si(s) 0.34 -1.71 0.06"}}, "notes": ["SiCl2F2* is taken as it lands from the gas, with no full bond from its Si to the slab. A form with one may be much lower, and may be the one in which it lands on another face.", "In RPBE the reactant lies above the free molecule at this structure, so that method's rates here mean little."], "run_times": ["a search for a fragment's poses with the learned potential PET-MAD (101 atoms): 505 s on 16 vCPUs (AMD EPYC).", "a search for a step's saddles with the learned potential PET-MAD (101 atoms): 1,401 s on 16 vCPUs (Intel Xeon).", "rev-vdW-DF2 search for a saddle and its ends in our DFT code, with the learned potential PET-MAD choosing the steps, 2 runs (101 atoms): 1,018 to 1,491 s each on 16 vCPUs (AMD EPYC, Intel Xeon).", "rev-vdW-DF2 relaxation of a slab in our DFT code (96 atoms): 43 s on 16 vCPUs (AMD EPYC).", "rev-vdW-DF2 single point on a slab in our DFT code, with a search for lower electronic states, 3 runs (96 to 101 atoms): 36 to 480 s each on 16 vCPUs (AMD EPYC, Intel Xeon).", "r²SCAN+rVV10 single point on a slab in our DFT code, with a search for lower electronic states, 2 runs (96 to 101 atoms): 139 to 471 s each on 16 vCPUs (AMD EPYC, Intel Xeon).", "optB88-vdW single point on a slab in our DFT code, with a search for lower electronic states, 2 runs (96 to 101 atoms): 39 to 48 s each on 16 vCPUs (AMD EPYC).", "RPBE single point on a slab in our DFT code, with a search for lower electronic states, 2 runs (96 to 101 atoms): 25 to 208 s each on 16 vCPUs (AMD EPYC, Intel Xeon).", "searches for saddles and their ends with a learned potential, and not DFT (101 atoms): 8 s on one shared H100.", "rev-vdW-DF2 force constants of an adsorbate by finite differences in our DFT code (101 atoms): 1,032 s on 16 vCPUs (Intel Xeon)."]}